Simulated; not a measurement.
{"formula": "Mn3Ni7Ge2", "space_group": "I4/mmm", "property": "magnetic ground state among collinear orders", "method": {"name": "r²SCAN", "program": "dft", "known_error": "On metals of V to Ni other than oxides and halides in our tests, it told rightly whether a magnet has a net moment or is an antiferromagnet in 82 of 96, made strong magnets' net moments 14% too large on average, and gave moments to 13 of 22 that have no magnetic order. Its competing phases and elements may have used any of our builds. Put on one zero, their energies agreed within 0.13 meV per atom in nine of ten, but about one magnetic run in fifty ended in another state."}, "notes": ["The moments are spins alone, and a site's is that within a sphere whose radius is about 0.4 of its atom's shortest bond.", "A label such as Mn1 counts that element's sites, in the structure's order.", "Moments that are too large can reverse the polarisation's sign, as they do in iron.", "In our tests r²SCAN made most magnetic metals' net moments too large, a few by over half. A weak moment can be several times too large, and even a large one may not be real."], "caution": "Some of these results are doubtful; see the notes after them.", "structure": {"cell": {"a": 3.73, "c": 20.341}, "sites": [["Mn", "2a", 0, 0, 0], ["Mn", "4e", 0, 0, 0.1649], ["Ni", "2b", 0, 0, 0.5], ["Ni", "4d", 0, 0.5, 0.25], ["Ni", "8g", 0, 0.5, 0.0835], ["Ge", "4e", 0, 0, 0.3337]], "relaxed_in": "r²SCAN", "starting_structure": "a calculated one from the Alexandria database"}, "values": {"magnetic_order": "ferromagnetic", "kind_of_order_is_decided_in_this_method": true, "net_moment_μB_per_formula_unit": 15.39, "magnetisation_T": 1.27, "site_moments_μB": {"Mn1": 3.73, "Mn2": 3.6, "Ni1": 0.79, "Ni2": 0.54, "Ni3": 0.68, "Ge": -0.04}, "spin_polarisation_at_fermi_level_percent": -14, "list_of_orders": [{"order": "parallel spins", "energy_meV_per_magnetic_atom": 0}, {"order": "spins opposed in half of the Mn1–Mn2 pairs at 3.35 Å, none of the Mn1–Mn1 pairs at 3.73 Å and none of the Mn2–Mn2 pairs at 4.35 Å", "energy_meV_per_magnetic_atom": 31}, {"order": "spins opposed in none of the Mn1–Mn2 pairs at 3.35 Å, none of the Mn1–Mn1 pairs at 3.73 Å and all of the Mn2–Mn2 pairs at 4.35 Å", "energy_meV_per_magnetic_atom": 35}, {"order": "spins opposed in all of the Mn1–Mn2 pairs at 3.35 Å, none of the Mn1–Mn1 pairs at 3.73 Å and none of the Mn2–Mn2 pairs at 4.35 Å", "energy_meV_per_magnetic_atom": 50}]}, "ground_state": {"method": "r²SCAN", "program": "dft", "energy_above_hull_meV_per_atom": 25}, "notes_on_the_results": {"notes": ["By their coarse meshes of k-points, the list's energies can be several meV off.", "The polarisation is averaged over about 0.1 eV, and is negative since it favours the minority spin.", "This is the lowest state found from 12 collinear starts. The list's distances and energies, per Mn or Ni atom, are from rougher runs with fewer k-points, on the structure relaxed from parallel spins. With the two compared states relaxed and with the full k-points, the best other state lies 30 meV per Mn or Ni atom higher. The list leaves out further states, from +48 up."]}}